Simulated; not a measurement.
{"formula": "Rb3Ce2BiSe6", "space_group": "C2/m", "property": "electric field gradients and quadrupole couplings", "method": {"name": "r²SCAN+rVV10", "program": "dft", "known_error": "In our tests on 74 crystals, none a known magnet or with a U, 83 quadrupole couplings lay typically 10% from the measured ones, but small ones can be far off, and in four salts with nearly degenerate d orbitals Fe's Mössbauer splittings were mostly 1.6 to 3 times too large."}, "notes": ["The gradients are for atoms at rest. Vzz is the tensor's principal value of largest size. A coupling is the size of eQVzz/h, for the isotope's tabulated quadrupole moment Q (Stone, IAEA, INDC(NDS)-0833, 2021, and for Bi arXiv:2503.19488). A site's number counts its element's sites in the structure's order. The gradients are calculated with harder PAW data than usual, which can change the gradients at elements other than Bi by about a tenth.", "Spin–orbit coupling is left out, which can move the gradients at and beside Ce and Bi. In our tests it moved some heavy elements' by next to nothing, and Bi's in Bi₂Se₃ by over half.", "The gradients are those of the magnetic state, whose order, uneven filling of the orbitals or slight distortion can give a site a gradient or an asymmetry that the structure's symmetry forbids. Where it makes a site's atoms differ, the largest is given. An NQR line leaves out the hyperfine field of that order, which would split it.", "The remaining notes are on the crystal's structure and ground state.", "r²SCAN leaves the 4f electron of trivalent Ce at the Fermi level, which can make an insulator a metal. A partly filled 4f shell has several states in r²SCAN, and a calculation can end in one that is up to 0.1 eV per atom above the lowest.", "With spin–orbit coupling a gap in r²SCAN+rVV10 is usually too narrow, so it needn't be nearer the real one than the gap without.", "r²SCAN+rVV10 can choose the wrong magnetic order, or give one to a crystal that really has none."], "caution": "The crystal's structure or ground state is in some doubt; see the notes after the results.", "values": {"sites": {"Rb1": {"Vzz_1e21_V_per_m2": -4.36, "asymmetry": 0.18, "isotope": "87Rb", "quadrupole_coupling_size_MHz": 14.1, "highest_NQR_line_MHz": 7.08}, "Rb2": {"Vzz_1e21_V_per_m2": -4.3, "asymmetry": 0.09, "isotope": "87Rb", "quadrupole_coupling_size_MHz": 13.9, "highest_NQR_line_MHz": 6.95}, "Ce": {"Vzz_1e21_V_per_m2": null}, "Bi": {"Vzz_1e21_V_per_m2": -6.84, "asymmetry": 0.02, "Vzz_axis": "at 57° to its shortest bond (to Se)", "isotope": "209Bi", "quadrupole_coupling_size_MHz": 69.8, "highest_NQR_line_MHz": 11.6}, "Se1": {"Vzz_1e21_V_per_m2": 14.3, "asymmetry": 0.05}, "Se2": {"Vzz_1e21_V_per_m2": 14.3, "asymmetry": 0.05}}}, "structure": {"cell": {"a": 7.554, "b": 13.077, "c": 8.283, "beta": 107.67}, "sites": [["Rb", "2a", 0, 0, 0], ["Rb", "4g", 0, 0.3339, 0], ["Ce", "4h", 0, 0.1667, 0.5], ["Bi", "2d", 0, 0.5, 0.5], ["Se", "4i", 0.2364, 0, 0.7037], ["Se", "8j", 0.2335, 0.3343, 0.7039]], "relaxed_in": "r²SCAN+rVV10", "starting_structure": "a calculated one from the Alexandria database"}, "ground_state": {"method": "r²SCAN+rVV10", "program": "dft", "energy_above_hull_meV_per_atom": 0, "magnetic_order": "antiferromagnetic"}, "notes_on_the_results": {"notes": ["In 10²¹ V/m², Vzz comes out as +3.78 (asymmetry 0.01) at Ce. That isn't given as a value, since the f shell may be partly filled, and this calculation can't be relied on for which of its orbitals are filled.", "By Löwdin's projections, Bi's p orbital along the axis of Vzz holds 0.77 electrons, and the two across it 0.73 each on average. These counts move charge from anions to cations, so they compare only between sites with like neighbours, and to about 0.03 electron. In our tests an imbalance of under 0.2 electron followed the gradient poorly.", "The remaining notes are on the crystal's structure and ground state.", "Beside the open 4f shell of trivalent Ce, the gap in r²SCAN+rVV10 usually opens at the 4f levels, and one of this size was typically a third of HSE06's in our tests."]}, "run_times": {"this_property": ["r²SCAN+rVV10 single point with electric field gradients (12 atoms, 100 k-points, spin-polarised, 800 eV cutoff): 3.4 min on 16 vCPUs (AMD EPYC).", "r²SCAN+rVV10 single point (12 atoms, 100 k-points, spin-polarised): 2.0 min on 16 vCPUs (AMD EPYC).", "Together these used 85 vCPU-minutes."]}}